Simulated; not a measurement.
{"formula": "BiNi2SbO6", "space_group": "R3", "property": "spontaneous polarisation and its reversal", "method": {"name": "r²SCAN+U (U = 2.4 eV on Ni), with a search for a non-polar structure from which the Berry phase could be followed, at 0 K", "program": "The DFT code, with our own scripts for that search", "known_error": "The error of these figures isn't known, since our tests against measurement counted no such run."}, "notes": ["Of six far references that were found, DFT was given only the two that a learned potential, PET-OMat, chose after relaxing each itself. No value here is the potential's.", "References were sought only in the crystal's primitive cell. An antipolar order that needs a larger cell wasn't tried, and could lie far lower, even below the crystal.", "Where a cation has a lone pair, as Pb, Bi and Sn can, r²SCAN can greatly overstate the polar distortion, as it did in PbTiO₃ and Sn₂P₂S₆.", "Spin–orbit coupling, which the path leaves out, may narrow the gap along it, and if it closes the gap the polarisation doesn't hold.", "The remaining notes are on the crystal's structure and ground state.", "In our tests on oxides of divalent Mn or Ni, the gap in r²SCAN with a U was mostly too narrow, by up to 1.8 eV.", "With spin–orbit coupling a gap in r²SCAN+U is usually too narrow, so it needn't be nearer the real one than the gap without.", "r²SCAN+U can choose the wrong magnetic order, or give one to a crystal that really has none."], "caution": "Some of these results are doubtful; see the notes after them.", "values": {"spontaneous_polarisation_μC_per_cm2": null, "switching_barrier_upper_bound_meV_per_atom": null, "polar_well_depth_upper_bound_meV_per_atom": null, "ideal_switching_field_upper_bound_MV_per_cm": null}, "structure": {"cell": {"a": 5.339, "c": 14.487}, "sites": [["Bi", "3a", 0, 0, 0], ["Ni", "3a", 0, 0, 0.2098], ["Ni", "3a", 0, 0, 0.7193], ["Sb", "3a", 0, 0, 0.5174], ["O", "9b", 0.0038, 0.3419, 0.7891], ["O", "9b", 0.0771, 0.7138, 0.2779]], "relaxed_in": "r²SCAN+U (U = 2.4 eV on Ni)", "starting_structure": "a calculated one from the Alexandria database"}, "ground_state": {"method": "r²SCAN+U", "program": "dft", "energy_above_hull_meV_per_atom": 63, "magnetic_order": "ferrimagnetic"}, "notes_on_the_results": {"notes": ["Those differ slightly, which adds to the error of any difference between the runs, and can by itself fail a check.", "No firm polarisation or barrier is given. The reference is a non-polar structure halfway to the reversed crystal, but it came out with no gap, or one under 0.15 eV, which in a magnet may be a failing of the calculation. Followed across the little gap that is left, its path gives a polarisation of 108 μC/cm² along +c and a barrier of 290 meV per atom, which are too unsure to be given as values. Each atom is taken straight to a nearby place of its kind in the reversed copy, so routes on which a group turns far, and most on which layers slide, aren't tried.", "Relaxed with its symmetry held, the reference has space group R32, and came out 290 meV per atom above the crystal.", "With its own axes and origin, it has a = 5.496 Å and c = 13.171 Å, with Bi at 3a (0, 0, 0), Ni at 6c (0, 0, 0.2527), Sb at 3b (0, 0, 0.5), O at 9d (0.5968, 0, 0) and O at 9e (0.3537, 0, 0.5).", "This reference did relax, but we give no depth for the polar well where a calculation on its route failed or is in doubt.", "The search went on to far references, which take a large shear, or a shift of over 1.2 Å for some atom or 0.56 Å as a root mean square. Their paths' values are printed only for comparison, since a real crystal may well not switch by so long a route.", "A far one, in space group R32, lies 318 meV per atom above the crystal. Its unrelaxed path's barrier is 548 meV per atom, and it carries 86.2 μC/cm².", "A far one, in space group C2/m, lies 616 meV per atom above the crystal. It gives no polarisation, since it came out with no gap, or one under 0.15 eV, which in a magnet may be a failing of the calculation.", "The remaining notes are on the crystal's structure and ground state.", "Its opposed Ni moments are equal, as in an antiferromagnet, and it counts as ferrimagnetic only because no symmetry relates their sites."]}, "run_times": {"this_property": ["r²SCAN+U relaxation, 8 runs (10 atoms, spin-polarised): from 9 s (108 k-points, 2 steps) to 70 s (7×7×7 k-mesh, 7 steps) on 16 vCPUs (AMD EPYC), summing to 3.1 min.", "r²SCAN+U single point, 3 runs (10 atoms, spin-polarised): from 10 s (7×7×7 k-mesh) to 32 s (800 k-points) on 16 vCPUs (AMD EPYC), summing to 60 s.", "r²SCAN+U single point (10 atoms, 320 k-points, spin-polarised): 27 s on 4 vCPUs (AMD EPYC).", "r²SCAN+U single point with band energies, 4 runs (10 atoms, spin-polarised): from 13 s (320 k-points, bands at 40 k-points) to 34 s (9×9×9 k-mesh, bands at 296 k-points) on 16 vCPUs (AMD EPYC), summing to 89 s.", "r²SCAN+U single point with Berry-phase polarisation, 2 runs (10 atoms, 7×7×7 k-mesh, spin-polarised): 97 s to 2.0 min each on 4 vCPUs (AMD EPYC).", "r²SCAN+U single point with Berry-phase polarisation, 7 runs (10 atoms, 7×7×7 k-mesh, spin-polarised): 27 to 41 s each on 4 vCPUs (AMD EPYC), summing to 3.8 min.", "r²SCAN+U single point with Berry-phase polarisation, 16 runs (10 atoms, 7×7×7 k-mesh, spin-polarised): 12 to 18 s each on 16 vCPUs (AMD EPYC), summing to 3.8 min.", "The learned potential PET-OMat, screening of polarisation-switching paths (10 atoms, 6 paths): 27 s on 4 vCPUs (AMD EPYC).", "Together these used 3.0 vCPU-hours."]}}